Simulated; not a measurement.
{"series": "The structure and bands of amorphous In–Ga–Zn oxides with In:Zn = 3:1", "what_changes": "Ga's share of the cations, and the rate of cooling where the members' names differ in it", "about": "These values are gathered from the members' own records, and the series may have further members that aren't given here. A pair of members is compared in the methods that have both. The methods disagree on it if two put it in opposite orders, each by more than any stated margin, and it's otherwise too close to tell if one is within that margin. Signs are counted likewise. A percentage is null where the mean size is within the margin. Agreement between methods doesn't show that they're right.", "quantities": [{"quantity": "gap, in eV", "methods_and_checks": ["Plane-wave PAW calculations in the DFT code, on periodic amorphous cells of about 72 metal atoms, which a learned potential quenched and r²SCAN relaxed. The other methods are single points there, and the nuclei are at rest. DD-PBE0 has 1/ε∞ of exact exchange, and HISS is a double range-separated hybrid. DD-RSH-CAM has Thomas and Fermi's range here, counting the d shells, which isn't fitted to ε(q) as the published method's is. Each value is from six to eight cells, which the methods share, so they can agree on a difference that is only the cells' scatter. Cells that began to crystallise were dropped, and r²SCAN aged the rest by keeping the lower forms that passing defects set off. Real films are sputtered or grown, and not quenched. The gap is from the highest filled level to the lowest empty one. The former is a localised tail state, so it isn't a Tauc gap. Before any ageing, eight cells of InGaZnO₄ that were three times as large had mean gaps at Γ 11 ± 4% narrower in r²SCAN and 7 ± 2% in HSE06 than eight of this size (with standard errors). So the gap isn't converged in size, probably since a larger cell holds a deeper tail state. Against measured films, r²SCAN's densities of InGaZnO₄, In₂O₃ and Ga₂O₃ were 2.3% off and the peaks of six bond lengths 0.9% (root mean squares), within our bars of 5 and 2%. Ten measured gaps, of eight compositions from In:Ga:Zn 1:0:1 to Ga₂O₃, were compared with the nearest of ours. On average HSE06's were 21% too narrow, which misses our bar of 15%, r²SCAN's 56%, TASK's 25% and those of G₀W₀ on r²SCAN 6%, while HISS's were 8% too wide, DD-PBE0's 9% and DD-RSH-CAM's 34%. A measured gap is an extrapolated onset, which leaves out the tail states that set these. HSE06's changes with composition were off by 18% of the measured changes (0.14 eV), within our bar of 50%. With no bar set, for InGaZnO₄ and Ga₂O₃ the root of DD-PBE0's ε∞ was 3 to 5% under the refractive index at 620 to 980 nm, and that ε∞ with the ions' part was 1 and 10% over the static permittivity. The masses and edges weren't checked."], "members": [{"member": "In:Ga:Zn = 3:1:1, cooled at 10 K/ps", "note": "r²SCAN's standard error over 8 cells is 0.04. The two DD hybrids take 1/ε∞ = 0.26.", "r²SCAN": 1.16, "TASK": 2.07, "HSE06": 2.22, "HISS": 3.12, "DD-PBE0": 3.0, "DD-RSH-CAM": 3.78, "G₀W₀ on r²SCAN": 2.55}, {"member": "In:Ga:Zn = 3:2:1, cooled at 10 K/ps", "note": "r²SCAN's standard error over 8 cells is 0.04. The two DD hybrids take 1/ε∞ = 0.267.", "r²SCAN": 1.33, "TASK": 2.27, "HSE06": 2.41, "HISS": 3.34, "DD-PBE0": 3.27, "DD-RSH-CAM": 4.04, "G₀W₀ on r²SCAN": 2.8}], "agreement": {"margin": 0.1, "all methods": {"on_each_member's_sign": {"agree": 2, "disagree": 0}, "on_each_pair's_order": {"agree": 1, "disagree": 0}}, "TASK against r²SCAN": {"on_each_member's_sign": {"agree": 2, "disagree": 0}, "on_each_pair's_order": {"agree": 1, "disagree": 0}, "mean_difference": 0.925, "mean_absolute_difference_as_percent_of_the_mean_size": 74.3, "mean_absolute_difference_in_changes_between_members_as_percent_of_their_mean_size": 17.6}, "HSE06 against r²SCAN": {"on_each_member's_sign": {"agree": 2, "disagree": 0}, "on_each_pair's_order": {"agree": 1, "disagree": 0}, "mean_difference": 1.07, "mean_absolute_difference_as_percent_of_the_mean_size": 85.9, "mean_absolute_difference_in_changes_between_members_as_percent_of_their_mean_size": 11.8}, "HISS against r²SCAN": {"on_each_member's_sign": {"agree": 2, "disagree": 0}, "on_each_pair's_order": {"agree": 1, "disagree": 0}, "mean_difference": 1.98, "mean_absolute_difference_as_percent_of_the_mean_size": 159.4, "mean_absolute_difference_in_changes_between_members_as_percent_of_their_mean_size": 29.4}, "DD-PBE0 against r²SCAN": {"on_each_member's_sign": {"agree": 2, "disagree": 0}, "on_each_pair's_order": {"agree": 1, "disagree": 0}, "mean_difference": 1.89, "mean_absolute_difference_as_percent_of_the_mean_size": 151.8, "mean_absolute_difference_in_changes_between_members_as_percent_of_their_mean_size": 58.8}, "DD-RSH-CAM against r²SCAN": {"on_each_member's_sign": {"agree": 2, "disagree": 0}, "on_each_pair's_order": {"agree": 1, "disagree": 0}, "mean_difference": 2.67, "mean_absolute_difference_as_percent_of_the_mean_size": 214.1, "mean_absolute_difference_in_changes_between_members_as_percent_of_their_mean_size": 52.9}, "G₀W₀ on r²SCAN against r²SCAN": {"on_each_member's_sign": {"agree": 2, "disagree": 0}, "on_each_pair's_order": {"agree": 1, "disagree": 0}, "mean_difference": 1.43, "mean_absolute_difference_as_percent_of_the_mean_size": 114.9, "mean_absolute_difference_in_changes_between_members_as_percent_of_their_mean_size": 47.1}}}, {"quantity": "valence edge against a reference at the O atoms, in eV", "methods_and_checks": ["Plane-wave PAW calculations in the DFT code, on periodic amorphous cells of about 72 metal atoms, which a learned potential quenched and r²SCAN relaxed. The other methods are single points there, and the nuclei are at rest. DD-PBE0 has 1/ε∞ of exact exchange, and HISS is a double range-separated hybrid. DD-RSH-CAM has Thomas and Fermi's range here, counting the d shells, which isn't fitted to ε(q) as the published method's is. Each value is from six to eight cells, which the methods share, so they can agree on a difference that is only the cells' scatter. Cells that began to crystallise were dropped, and r²SCAN aged the rest by keeping the lower forms that passing defects set off. Real films are sputtered or grown, and not quenched. An edge's zero is the electrostatic potential within 0.5 Å of the O nuclei, less the free atom's, as a mean. It depends on the PAW datasets, so only changes between films in one method mean anything. Those aren't band offsets, since the zero moves with O's neighbours, as a core level does. Before any ageing, eight cells of InGaZnO₄ that were three times as large had mean gaps at Γ 11 ± 4% narrower in r²SCAN and 7 ± 2% in HSE06 than eight of this size (with standard errors). So the gap isn't converged in size, probably since a larger cell holds a deeper tail state."], "members": [{"member": "In:Ga:Zn = 3:1:1, cooled at 10 K/ps", "note": "r²SCAN's standard error over 8 cells is 0.03. The two DD hybrids take 1/ε∞ = 0.26.", "r²SCAN": -10.24, "TASK": -10.74, "HSE06": -11.04, "HISS": -12.05, "DD-PBE0": -11.52, "DD-RSH-CAM": -12.32}, {"member": "In:Ga:Zn = 3:2:1, cooled at 10 K/ps", "note": "r²SCAN's standard error over 8 cells is 0.03. The two DD hybrids take 1/ε∞ = 0.267.", "r²SCAN": -10.23, "TASK": -10.74, "HSE06": -11.04, "HISS": -12.06, "DD-PBE0": -11.57, "DD-RSH-CAM": -12.37}], "agreement": {"margin": 0.09, "all methods": {"on_each_member's_sign": {"agree": 2, "disagree": 0}, "on_each_pair's_order": {"agree": 0, "disagree": 0, "too_close_to_tell": 1}}, "TASK against r²SCAN": {"on_each_member's_sign": {"agree": 2, "disagree": 0}, "on_each_pair's_order": {"agree": 0, "disagree": 0, "too_close_to_tell": 1}, "mean_difference": -0.505, "mean_absolute_difference_as_percent_of_the_mean_size": 4.9, "mean_absolute_difference_in_changes_between_members_as_percent_of_their_mean_size": null}, "HSE06 against r²SCAN": {"on_each_member's_sign": {"agree": 2, "disagree": 0}, "on_each_pair's_order": {"agree": 0, "disagree": 0, "too_close_to_tell": 1}, "mean_difference": -0.805, "mean_absolute_difference_as_percent_of_the_mean_size": 7.9, "mean_absolute_difference_in_changes_between_members_as_percent_of_their_mean_size": null}, "HISS against r²SCAN": {"on_each_member's_sign": {"agree": 2, "disagree": 0}, "on_each_pair's_order": {"agree": 0, "disagree": 0, "too_close_to_tell": 1}, "mean_difference": -1.82, "mean_absolute_difference_as_percent_of_the_mean_size": 17.8, "mean_absolute_difference_in_changes_between_members_as_percent_of_their_mean_size": null}, "DD-PBE0 against r²SCAN": {"on_each_member's_sign": {"agree": 2, "disagree": 0}, "on_each_pair's_order": {"agree": 0, "disagree": 0, "too_close_to_tell": 1}, "mean_difference": -1.31, "mean_absolute_difference_as_percent_of_the_mean_size": 12.8, "mean_absolute_difference_in_changes_between_members_as_percent_of_their_mean_size": null}, "DD-RSH-CAM against r²SCAN": {"on_each_member's_sign": {"agree": 2, "disagree": 0}, "on_each_pair's_order": {"agree": 0, "disagree": 0, "too_close_to_tell": 1}, "mean_difference": -2.11, "mean_absolute_difference_as_percent_of_the_mean_size": 20.6, "mean_absolute_difference_in_changes_between_members_as_percent_of_their_mean_size": null}}}, {"quantity": "conduction edge against a reference at the O atoms, in eV", "methods_and_checks": ["Plane-wave PAW calculations in the DFT code, on periodic amorphous cells of about 72 metal atoms, which a learned potential quenched and r²SCAN relaxed. The other methods are single points there, and the nuclei are at rest. DD-PBE0 has 1/ε∞ of exact exchange, and HISS is a double range-separated hybrid. DD-RSH-CAM has Thomas and Fermi's range here, counting the d shells, which isn't fitted to ε(q) as the published method's is. Each value is from six to eight cells, which the methods share, so they can agree on a difference that is only the cells' scatter. Cells that began to crystallise were dropped, and r²SCAN aged the rest by keeping the lower forms that passing defects set off. Real films are sputtered or grown, and not quenched. An edge's zero is the electrostatic potential within 0.5 Å of the O nuclei, less the free atom's, as a mean. It depends on the PAW datasets, so only changes between films in one method mean anything. Those aren't band offsets, since the zero moves with O's neighbours, as a core level does."], "members": [{"member": "In:Ga:Zn = 3:1:1, cooled at 10 K/ps", "note": "r²SCAN's standard error over 8 cells is 0.01. The two DD hybrids take 1/ε∞ = 0.26.", "r²SCAN": -9.08, "TASK": -8.67, "HSE06": -8.82, "HISS": -8.93, "DD-PBE0": -8.51, "DD-RSH-CAM": -8.54}, {"member": "In:Ga:Zn = 3:2:1, cooled at 10 K/ps", "note": "r²SCAN's standard error over 8 cells is 0.009. The two DD hybrids take 1/ε∞ = 0.267.", "r²SCAN": -8.9, "TASK": -8.46, "HSE06": -8.63, "HISS": -8.72, "DD-PBE0": -8.3, "DD-RSH-CAM": -8.33}], "agreement": {"margin": 0.03, "all methods": {"on_each_member's_sign": {"agree": 2, "disagree": 0}, "on_each_pair's_order": {"agree": 1, "disagree": 0}}, "TASK against r²SCAN": {"on_each_member's_sign": {"agree": 2, "disagree": 0}, "on_each_pair's_order": {"agree": 1, "disagree": 0}, "mean_difference": 0.425, "mean_absolute_difference_as_percent_of_the_mean_size": 4.7, "mean_absolute_difference_in_changes_between_members_as_percent_of_their_mean_size": 16.7}, "HSE06 against r²SCAN": {"on_each_member's_sign": {"agree": 2, "disagree": 0}, "on_each_pair's_order": {"agree": 1, "disagree": 0}, "mean_difference": 0.265, "mean_absolute_difference_as_percent_of_the_mean_size": 2.9, "mean_absolute_difference_in_changes_between_members_as_percent_of_their_mean_size": 5.6}, "HISS against r²SCAN": {"on_each_member's_sign": {"agree": 2, "disagree": 0}, "on_each_pair's_order": {"agree": 1, "disagree": 0}, "mean_difference": 0.165, "mean_absolute_difference_as_percent_of_the_mean_size": 1.8, "mean_absolute_difference_in_changes_between_members_as_percent_of_their_mean_size": 16.7}, "DD-PBE0 against r²SCAN": {"on_each_member's_sign": {"agree": 2, "disagree": 0}, "on_each_pair's_order": {"agree": 1, "disagree": 0}, "mean_difference": 0.585, "mean_absolute_difference_as_percent_of_the_mean_size": 6.5, "mean_absolute_difference_in_changes_between_members_as_percent_of_their_mean_size": 16.7}, "DD-RSH-CAM against r²SCAN": {"on_each_member's_sign": {"agree": 2, "disagree": 0}, "on_each_pair's_order": {"agree": 1, "disagree": 0}, "mean_difference": 0.555, "mean_absolute_difference_as_percent_of_the_mean_size": 6.2, "mean_absolute_difference_in_changes_between_members_as_percent_of_their_mean_size": 16.7}}}, {"quantity": "electron's effective mass, in m₀", "methods_and_checks": ["Plane-wave PAW calculations in the DFT code, on periodic amorphous cells of about 72 metal atoms, which a learned potential quenched and r²SCAN relaxed. The other methods are single points there, and the nuclei are at rest. Each value is from six to eight cells, which the methods share, so they can agree on a difference that is only the cells' scatter. Cells that began to crystallise were dropped, and r²SCAN aged the rest by keeping the lower forms that passing defects set off. Real films are sputtered or grown, and not quenched. The mass is the mean of three at the conduction band's minimum, with no carriers."], "members": [{"member": "In:Ga:Zn = 3:1:1, cooled at 10 K/ps", "note": "r²SCAN's standard error over 8 cells is 0.002.", "r²SCAN": 0.213, "TASK": 0.266, "HSE06": 0.238}, {"member": "In:Ga:Zn = 3:2:1, cooled at 10 K/ps", "note": "r²SCAN's standard error over 8 cells is 0.001.", "r²SCAN": 0.224, "TASK": 0.277, "HSE06": 0.247}], "agreement": {"margin": 0.004, "all methods": {"on_each_member's_sign": {"agree": 2, "disagree": 0}, "on_each_pair's_order": {"agree": 1, "disagree": 0}}, "TASK against r²SCAN": {"on_each_member's_sign": {"agree": 2, "disagree": 0}, "on_each_pair's_order": {"agree": 1, "disagree": 0}, "mean_difference": 0.053, "mean_absolute_difference_as_percent_of_the_mean_size": 24.3, "mean_absolute_difference_in_changes_between_members_as_percent_of_their_mean_size": 0.0}, "HSE06 against r²SCAN": {"on_each_member's_sign": {"agree": 2, "disagree": 0}, "on_each_pair's_order": {"agree": 1, "disagree": 0}, "mean_difference": 0.024, "mean_absolute_difference_as_percent_of_the_mean_size": 11.0, "mean_absolute_difference_in_changes_between_members_as_percent_of_their_mean_size": 18.2}}}, {"quantity": "optical permittivity ε∞", "methods_and_checks": ["Plane-wave PAW calculations in the DFT code, on periodic amorphous cells of about 72 metal atoms, which a learned potential quenched and r²SCAN relaxed. The other methods are single points there, and the nuclei are at rest. Each value is from six to eight cells, which the methods share, so they can agree on a difference that is only the cells' scatter. Cells that began to crystallise were dropped, and r²SCAN aged the rest by keeping the lower forms that passing defects set off. Real films are sputtered or grown, and not quenched. DD-PBE0's share of exact exchange is here 1.11 over r²SCAN's ε∞ of the cell."], "members": [{"member": "In:Ga:Zn = 3:1:1, cooled at 10 K/ps", "note": "r²SCAN's standard error over 8 cells is 0.02.", "r²SCAN": 4.26, "DD-PBE0": 3.85}, {"member": "In:Ga:Zn = 3:2:1, cooled at 10 K/ps", "note": "r²SCAN's standard error over 8 cells is 0.01.", "r²SCAN": 4.14, "DD-PBE0": 3.75}], "agreement": {"margin": 0.05, "DD-PBE0 against r²SCAN": {"on_each_member's_sign": {"agree": 2, "disagree": 0}, "on_each_pair's_order": {"agree": 1, "disagree": 0}, "mean_difference": -0.4, "mean_absolute_difference_as_percent_of_the_mean_size": 9.5, "mean_absolute_difference_in_changes_between_members_as_percent_of_their_mean_size": 16.7}}}, {"quantity": "ions' part of the static permittivity", "methods_and_checks": ["Plane-wave PAW calculations in the DFT code, on periodic amorphous cells of about 72 metal atoms, which a learned potential quenched and r²SCAN relaxed. The other methods are single points there, and the nuclei are at rest. Each value is from six to eight cells, which the methods share, so they can agree on a difference that is only the cells' scatter. Cells that began to crystallise were dropped, and r²SCAN aged the rest by keeping the lower forms that passing defects set off. Real films are sputtered or grown, and not quenched. The ions' part is harmonic and at fixed strain, and one soft mode can raise it greatly, so a film's is its cells' median."], "members": [{"member": "In:Ga:Zn = 3:1:1, cooled at 10 K/ps", "note": "r²SCAN's standard error over 8 cells is 0.3.", "r²SCAN": 10.1}, {"member": "In:Ga:Zn = 3:2:1, cooled at 10 K/ps", "note": "r²SCAN's standard error over 8 cells is 0.4.", "r²SCAN": 10.2}]}, {"quantity": "density, in g/cm³", "methods_and_checks": ["Plane-wave PAW calculations in the DFT code, on periodic amorphous cells of about 72 metal atoms, which a learned potential quenched and r²SCAN relaxed. The other methods are single points there, and the nuclei are at rest. Each value is from six to eight cells, which the methods share, so they can agree on a difference that is only the cells' scatter. Cells that began to crystallise were dropped, and r²SCAN aged the rest by keeping the lower forms that passing defects set off. Real films are sputtered or grown, and not quenched."], "members": [{"member": "In:Ga:Zn = 3:1:1, cooled at 10 K/ps", "note": "r²SCAN's standard error over 8 cells is 0.03.", "r²SCAN": 6.27}, {"member": "In:Ga:Zn = 3:2:1, cooled at 10 K/ps", "note": "r²SCAN's standard error over 8 cells is 0.02.", "r²SCAN": 6.15}]}, {"quantity": "mean In–O bond, in Å", "methods_and_checks": ["Plane-wave PAW calculations in the DFT code, on periodic amorphous cells of about 72 metal atoms, which a learned potential quenched and r²SCAN relaxed. The other methods are single points there, and the nuclei are at rest. Each value is from six to eight cells, which the methods share, so they can agree on a difference that is only the cells' scatter. Cells that began to crystallise were dropped, and r²SCAN aged the rest by keeping the lower forms that passing defects set off. Real films are sputtered or grown, and not quenched. A metal atom is bonded to each O within 2.65 Å for In, 2.4 for Ga and 2.5 for Zn."], "members": [{"member": "In:Ga:Zn = 3:1:1, cooled at 10 K/ps", "note": "r²SCAN's standard error over 8 cells is 0.002.", "r²SCAN": 2.182}, {"member": "In:Ga:Zn = 3:2:1, cooled at 10 K/ps", "note": "r²SCAN's standard error over 8 cells is 0.002.", "r²SCAN": 2.184}]}, {"quantity": "mean Ga–O bond, in Å", "methods_and_checks": ["Plane-wave PAW calculations in the DFT code, on periodic amorphous cells of about 72 metal atoms, which a learned potential quenched and r²SCAN relaxed. The other methods are single points there, and the nuclei are at rest. Each value is from six to eight cells, which the methods share, so they can agree on a difference that is only the cells' scatter. Cells that began to crystallise were dropped, and r²SCAN aged the rest by keeping the lower forms that passing defects set off. Real films are sputtered or grown, and not quenched. A metal atom is bonded to each O within 2.65 Å for In, 2.4 for Ga and 2.5 for Zn."], "members": [{"member": "In:Ga:Zn = 3:1:1, cooled at 10 K/ps", "note": "r²SCAN's standard error over 8 cells is 0.007.", "r²SCAN": 1.9}, {"member": "In:Ga:Zn = 3:2:1, cooled at 10 K/ps", "note": "r²SCAN's standard error over 8 cells is 0.002.", "r²SCAN": 1.897}]}, {"quantity": "mean Zn–O bond, in Å", "methods_and_checks": ["Plane-wave PAW calculations in the DFT code, on periodic amorphous cells of about 72 metal atoms, which a learned potential quenched and r²SCAN relaxed. The other methods are single points there, and the nuclei are at rest. Each value is from six to eight cells, which the methods share, so they can agree on a difference that is only the cells' scatter. Cells that began to crystallise were dropped, and r²SCAN aged the rest by keeping the lower forms that passing defects set off. Real films are sputtered or grown, and not quenched. A metal atom is bonded to each O within 2.65 Å for In, 2.4 for Ga and 2.5 for Zn."], "members": [{"member": "In:Ga:Zn = 3:1:1, cooled at 10 K/ps", "note": "r²SCAN's standard error over 8 cells is 0.007.", "r²SCAN": 2.007}, {"member": "In:Ga:Zn = 3:2:1, cooled at 10 K/ps", "note": "r²SCAN's standard error over 8 cells is 0.006.", "r²SCAN": 2.026}]}, {"quantity": "mean number of bonds of In", "methods_and_checks": ["Plane-wave PAW calculations in the DFT code, on periodic amorphous cells of about 72 metal atoms, which a learned potential quenched and r²SCAN relaxed. The other methods are single points there, and the nuclei are at rest. Each value is from six to eight cells, which the methods share, so they can agree on a difference that is only the cells' scatter. Cells that began to crystallise were dropped, and r²SCAN aged the rest by keeping the lower forms that passing defects set off. Real films are sputtered or grown, and not quenched. A metal atom is bonded to each O within 2.65 Å for In, 2.4 for Ga and 2.5 for Zn."], "members": [{"member": "In:Ga:Zn = 3:1:1, cooled at 10 K/ps", "note": "r²SCAN's standard error over 8 cells is 0.02.", "r²SCAN": 5.52}, {"member": "In:Ga:Zn = 3:2:1, cooled at 10 K/ps", "note": "r²SCAN's standard error over 8 cells is 0.03.", "r²SCAN": 5.57}]}, {"quantity": "mean number of bonds of Ga", "methods_and_checks": ["Plane-wave PAW calculations in the DFT code, on periodic amorphous cells of about 72 metal atoms, which a learned potential quenched and r²SCAN relaxed. The other methods are single points there, and the nuclei are at rest. Each value is from six to eight cells, which the methods share, so they can agree on a difference that is only the cells' scatter. Cells that began to crystallise were dropped, and r²SCAN aged the rest by keeping the lower forms that passing defects set off. Real films are sputtered or grown, and not quenched. A metal atom is bonded to each O within 2.65 Å for In, 2.4 for Ga and 2.5 for Zn."], "members": [{"member": "In:Ga:Zn = 3:1:1, cooled at 10 K/ps", "note": "r²SCAN's standard error over 8 cells is 0.07.", "r²SCAN": 4.41}, {"member": "In:Ga:Zn = 3:2:1, cooled at 10 K/ps", "note": "r²SCAN's standard error over 8 cells is 0.02.", "r²SCAN": 4.39}]}, {"quantity": "mean number of bonds of Zn", "methods_and_checks": ["Plane-wave PAW calculations in the DFT code, on periodic amorphous cells of about 72 metal atoms, which a learned potential quenched and r²SCAN relaxed. The other methods are single points there, and the nuclei are at rest. Each value is from six to eight cells, which the methods share, so they can agree on a difference that is only the cells' scatter. Cells that began to crystallise were dropped, and r²SCAN aged the rest by keeping the lower forms that passing defects set off. Real films are sputtered or grown, and not quenched. A metal atom is bonded to each O within 2.65 Å for In, 2.4 for Ga and 2.5 for Zn."], "members": [{"member": "In:Ga:Zn = 3:1:1, cooled at 10 K/ps", "note": "r²SCAN's standard error over 8 cells is 0.06.", "r²SCAN": 4.17}, {"member": "In:Ga:Zn = 3:2:1, cooled at 10 K/ps", "note": "r²SCAN's standard error over 8 cells is 0.04.", "r²SCAN": 4.35}]}, {"quantity": "mean number of bonds of O", "methods_and_checks": ["Plane-wave PAW calculations in the DFT code, on periodic amorphous cells of about 72 metal atoms, which a learned potential quenched and r²SCAN relaxed. The other methods are single points there, and the nuclei are at rest. Each value is from six to eight cells, which the methods share, so they can agree on a difference that is only the cells' scatter. Cells that began to crystallise were dropped, and r²SCAN aged the rest by keeping the lower forms that passing defects set off. Real films are sputtered or grown, and not quenched. A metal atom is bonded to each O within 2.65 Å for In, 2.4 for Ga and 2.5 for Zn."], "members": [{"member": "In:Ga:Zn = 3:1:1, cooled at 10 K/ps", "note": "r²SCAN's standard error over 8 cells is 0.02.", "r²SCAN": 3.59}, {"member": "In:Ga:Zn = 3:2:1, cooled at 10 K/ps", "note": "r²SCAN's standard error over 8 cells is 0.01.", "r²SCAN": 3.51}]}]}